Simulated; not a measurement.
{"formula": "Ca4Zn3F14", "space_group": "P-62m", "property": "band gap under pressure", "method": {"name": "r²SCAN, from cells of slightly less and more volume with the shape and atoms relaxed, at 0 K", "program": "dft", "known_error": "In our tests of r²SCAN on nine mostly stiff crystals without moments, the gap's dE/d ln V was on average 1.0 eV from the measured one and its dE/dP 7 meV per GPa, though a soft crystal's error per GPa can be many times that."}, "notes": ["The remaining notes are on the crystal's structure and ground state.", "The gap of a halide in r²SCAN is typically 25 to 35% too narrow, by our tests."], "caution": "Some of these results are doubtful; see the notes after them.", "values": {"gap_slope_with_pressure_meV_per_GPa": 37.6, "gap_slope_with_log_volume_eV": -3.64, "least_direct_gap_slope_with_log_volume_eV": -3.92, "hydrostatic_bulk_modulus_GPa": 96.7}, "structure": {"cell": {"a": 6.436, "c": 6.964}, "sites": [["Ca", "2c", "1/3", "2/3", 0], ["Ca", "2e", 0, 0, 0.2288], ["Zn", "3g", 0.4128, 0, 0.5], ["F", "2d", "1/3", "2/3", 0.5], ["F", "3f", 0.7365, 0, 0], ["F", "3g", 0.7671, 0, 0.5], ["F", "6i", 0.3862, 0, 0.2192]], "relaxed_in": "r²SCAN", "starting_structure": "a guess, made by putting other elements into another crystal's structure, and relaxing or resizing it with learned potentials"}, "ground_state": {"method": "r²SCAN", "program": "dft", "energy_above_hull_meV_per_atom": 46, "band_gap_eV": 5.77, "magnetic_order": "none"}, "notes_on_the_results": {"notes": ["With 2% less and more volume (steps of 0.02 in ln V), and the shape and atoms relaxed, the pressure changes by +2.04 and −1.83 GPa, which is a bulk modulus of 96.7 GPa. Each 1% of volume changes a by 0.33% and c by 0.34%.", "The r²SCAN gap changes by +74 meV when squeezed and by −72 meV when stretched, so dE/d ln V is −3.64 eV and dE/dP is 37.6 meV per GPa.", "The least direct gap changes by +80 meV when squeezed and by −77 meV when stretched, so its dE/d ln V is −3.92 eV and its dE/dP is 40.6 meV per GPa.", "Its elastic constants didn't settle whether the structure is mechanically stable, and these results are for it with its symmetry kept."]}, "run_times": {"this_property": ["r²SCAN relaxation in a fixed cell, 7 runs (21 atoms, 6×6×6 k-mesh): from 14 s (2 steps) to 26 s (5 steps) on 16 vCPUs (AMD EPYC), summing to 2.3 min.", "r²SCAN single point with band energies, 2 runs (21 atoms, 4×4×4 k-mesh, bands at 39 k-points): 11 to 13 s each on 16 vCPUs (AMD EPYC).", "r²SCAN single point with band energies (21 atoms, 4×4×4 k-mesh, bands at 30 k-points): 26 s on 4 vCPUs (AMD EPYC).", "Together these used 44 vCPU-minutes."]}}